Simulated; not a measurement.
{"formula": "Sr5Au2Bi5", "space_group": "C2/m", "property": "electric field gradients and quadrupole couplings", "method": {"name": "r²SCAN+rVV10", "program": "dft", "known_error": "These runs use's own PAW data, which differ from the ground state's."}, "notes": ["Spin–orbit coupling is left out, which can move the gradients at and beside Au and Bi. In our tests it moved some heavy elements' by next to nothing, and Bi's in Bi₂Se₃ by over half."], "caution": "Some of these results are doubtful; see the notes after them.", "structure": {"cell": {"a": 17.237, "b": 4.735, "c": 12.807, "beta": 131.46}, "sites": [["Sr", "2a", 0, 0, 0], ["Sr", "4i", 0.1066, 0, 0.4093], ["Sr", "4i", 0.1929, 0, 0.8153], ["Au", "4i", 0.3616, 0, 0.7499], ["Bi", "2d", 0, 0.5, 0.5], ["Bi", "4i", 0.2545, 0, 0.3214], ["Bi", "4i", 0.4326, 0, 0.1411]], "relaxed_in": "r²SCAN+rVV10", "starting_structure": "a calculated one from the Alexandria database"}, "values": {"sites": {"Sr1": {"Vzz_1e21_V_per_m2": 3.3, "asymmetry": 0.36, "isotope": "87Sr", "quadrupole_coupling_size_MHz": 24.3, "highest_NQR_line_MHz": 4.01}, "Sr2": {"Vzz_1e21_V_per_m2": 0.97, "asymmetry": 0.79, "isotope": "87Sr", "quadrupole_coupling_size_MHz": 7.18, "highest_NQR_line_MHz": 1.13}, "Sr3": {"Vzz_1e21_V_per_m2": 3.52, "asymmetry": 0.91, "isotope": "87Sr", "quadrupole_coupling_size_MHz": 26.0, "highest_NQR_line_MHz": 4.02}, "Au": {"Vzz_1e21_V_per_m2": 32.2, "asymmetry": 0.14, "isotope": "197Au", "quadrupole_coupling_size_MHz": 426, "highest_NQR_line_MHz": 214}, "Bi1": {"Vzz_1e21_V_per_m2": 95.8, "asymmetry": 0.64, "Vzz_axis": "towards a neighbouring Bi", "isotope": "209Bi", "quadrupole_coupling_size_MHz": 978, "highest_NQR_line_MHz": 157}, "Bi2": {"Vzz_1e21_V_per_m2": -58.0, "asymmetry": 0.03, "Vzz_axis": "at 86° to its shortest bond (to Au)", "isotope": "209Bi", "quadrupole_coupling_size_MHz": 592, "highest_NQR_line_MHz": 98.7}, "Bi3": {"Vzz_1e21_V_per_m2": -39.8, "asymmetry": 0.71, "Vzz_axis": "along b", "isotope": "209Bi", "quadrupole_coupling_size_MHz": 406, "highest_NQR_line_MHz": 64.8}}}, "ground_state": {"method": "r²SCAN+rVV10", "program": "dft", "energy_above_hull_meV_per_atom": 32, "magnetic_order": "none"}, "notes_on_the_results": {"notes": ["The gradients are for atoms at rest. Vzz is the tensor's principal value of largest size. A coupling is the size of eQVzz/h, for the isotope's tabulated quadrupole moment Q (Stone, IAEA, INDC(NDS)-0833, 2021, and for Bi arXiv:2503.19488). A site's number counts its element's sites in the structure's order.", "By Löwdin's projections in the DFT code, Bi1's p orbital along the axis of Vzz holds 0.83 electrons, and the two across it 1.29 each on average; Bi2's p orbital along the axis of Vzz holds 1.43 electrons, and the two across it 1.17 each on average; Bi3's p orbital along the axis of Vzz holds 1.38 electrons, and the two across it 1.23 each on average. These counts move charge from anions to cations, so they compare only between sites with like neighbours, and to about 0.03 electron. In our tests such counts followed large changes of a gradient, but not always those of about 10%.", "The gradient at Au is less sure than the known error says. Those of linear gold(I) were 11 to 38% too small, and those of square-planar gold(III) up to 1.9 mm/s off, most of all where the measured one is near zero.", "At Sr1, Sr2, Sr3 and Au, a coarser mesh of k-points may change the gradient by up to a quarter, or by 0.04 × 10²¹ V/m² where it is small.", "Where the asymmetry is near 1, Vzz's sign and axis say little."]}, "run_times": {"this_property": ["r²SCAN+rVV10 single point with electric field gradients (12 atoms, 540 k-points): 43 s on 16 vCPUs (Intel Xeon).", "r²SCAN+rVV10 single point with electric field gradients on a coarser k-mesh as a check (12 atoms, 288 k-points): 2.4 min on 4 vCPUs (Intel Xeon).", "r²SCAN+rVV10 single point (12 atoms, 288 k-points): 24 s on 16 vCPUs (AMD EPYC).", "Together these used 27 vCPU-minutes."]}}